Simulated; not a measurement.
{"formula": "Ga7AlAs8", "space_group": "F-43m", "property": "a dopant's or impurity's charge states, levels and formation energy", "of": {"defect": "Nb on Ga's site", "site": ["Ga", "4a", 0, 0, 0]}, "series": ["Guests on Ga's site in Ga7AlAs8 (F-43m)", "Nb on Ga's site in different crystals"], "results": {"r²SCAN": {"method": {"name": "r²SCAN supercell at one k-point, searched from several starting structures in PBEsol, corrected for its size, and set against HSE06's band edges, with the energies of the states that are stable or nearly so from a larger supercell of 128 atoms at four k-points", "program": "VASP 6.6.1 for the supercells and the alignment of the band edges, and our DFT code for the host's permittivities, gap in HSE06 and competing phases, with our own scripts for the search, the relaxations and the size correction", "known_error": "As it's run here, against 33 measured levels of 4d and 5d metals on a site (21 in Si or Ge), this method was 0.18 eV off on average, or 14% of the gap (35% at worst), and mostly too high, where guessing mid-gap is 26% off. Any that it didn't find in the gap (5) count as at its edge. That passed our mark. The tests of the method as it's run here weren't blind: the calculation, and our rules for which values count, were refined after results on those cases had been seen, though nothing was fitted to them. Formation energies were checked only for 8 interstitial 3d metals in Si, and were 0.43 eV (16%) from measured ones on average, and mostly too low.", "formation_energies": "They are VASP's, all lowered by 0.01 eV, which is our DFT code's difference from it on single points at a charge of 0, each with its own elements. That is because VASP's PAW files here are lighter."}, "values": {"host_band_gap_in_HSE06_eV": 1.48, "stable_charges": [2, 1, 0], "transition_levels": [{"charges": "+2/+1", "above_valence_band_eV": 0.01, "below_conduction_band_eV": 1.47}, {"charges": "+1/0", "above_valence_band_eV": 0.36, "below_conduction_band_eV": 1.13}], "formation_energy_with_fermi_level_at_valence_band_top_eV": {"+2": 1.99, "+1": 2.0, "0": 2.35, "-1": 4.22, "-2": 6.31}, "formation_energy_with_fermi_level_in_mid_gap_eV": 2.35, "growth_for_these_energies": {"favours_the_defect": "most", "chemical_potentials_from_elements_at_0_K_eV": {"Nb": -1.35, "Ga": -0.67}, "in_equilibrium_with": ["solid GaAs from the Materials Project", "solid NbAs from the Materials Project"]}, "unpaired_electrons": {"+2": 0, "+1": 1, "0": 2}, "capture_of_a_carrier": {"check_of_the_relaxation_energy": {"method": "r²SCAN in VASP, on its own structures, corrected for each cell's size", "in_the_first_supercell_at_one_k_point_eV": 0.1, "in_128_atoms_with_four_k_points_eV": 0.1}, "charge_before": 1, "captures": "electron", "zero_phonon_line_eV": 1.13, "relaxation_energy_eV": 0.1, "mean_phonon_energy_meV": 24, "huang_rhys_factor": 4.2, "classical_barrier_to_nonradiative_capture_eV": 2.56, "emission_peak_if_radiative_eV": 1.03, "emission_width_at_300_K_eV": 0.18}}, "bader_charges": {"method": "Bader's partition of r²SCAN's density in our DFT code, on VASP's structures and spins, in units of e. They are usually much smaller than formal charges.", "by_the_cell's_charge": {"+2": {"guest": 1.45, "atom_that_it_replaces": 0.77, "nearest_neighbours": [{"element": "As", "count": 4, "mean_charge": -0.85, "in_the_perfect_crystal": -0.77}]}, "+1": {"guest": 1.36, "atom_that_it_replaces": 0.77, "nearest_neighbours": [{"element": "As", "count": 4, "mean_charge": -0.87, "in_the_perfect_crystal": -0.77}]}, "0": {"guest": 1.23, "atom_that_it_replaces": 0.77, "nearest_neighbours": [{"element": "As", "count": 4, "mean_charge": -0.88, "in_the_perfect_crystal": -0.77}]}}}, "second_code": {"method": "Our DFT code repeated the stable states in r²SCAN as single points on VASP's structures and spins, with its own PAW files and its own energies of the elements. It then searched each for a lower electronic state, with the spin free and the atoms held. The structures, the band edges, any change in a larger supercell and any hydrogen-like estimate are taken from the first calculation, so those aren't checked.", "levels_above_valence_band": {"(+2/+1)": {"VASP_eV": 0.01, "dft_eV": 0.01, "difference_as_percent_of_the_gap": -0.2}, "(+1/0)": {"VASP_eV": 0.36, "dft_eV": 0.36, "difference_as_percent_of_the_gap": 0.2}}, "formation_energy_from_the_elements_in_mid_gap": {"VASP_eV": 1.68, "dft_eV": 1.68, "difference_as_percent": -0.5}, "search_by_charge": {"+2": "It found no state more than 0.05 eV lower.", "+1": "It found no state more than 0.05 eV lower.", "0": "It found no state more than 0.05 eV lower."}}, "g0w0": {"method": "Our DFT code ran G₀W₀ from r²SCAN, without spin–orbit coupling, on the host's own cell, with a k-mesh of 2×2×2, and on the defect's closed shells, with the supercell's 64 sites and one k-point. A closed shell's quasiparticle gives the level with the atoms held, and our own code corrects that for the cell's size, taking its charge as a point. VASP's energy of the relaxation that follows is added where an electron leaves, and subtracted where one arrives. A level that takes several electrons at once is the mean of its steps. These levels weren't converged in the cell's size or checked against measurements, and a d or f level can depend strongly on the functional from which G₀W₀ starts.", "host's_gap_eV": 1.55, "levels": {"(+2/+1)": {"r²SCAN's_level_as_percent_of_HSE06's_gap": 1, "G₀W₀'s_level_above_its_valence_band_eV": 0.17, "as_percent_of_its_gap": 11, "steps": [{"from_charge": 2, "to_charge": 1, "G₀W₀'s_level_with_the_atoms_held_eV": 0.34, "r²SCAN's_relaxation_energy_eV": 0.1, "change_in_a_larger_supercell_eV": -0.07}]}}}}, "HSE06": {"method": {"name": "HSE06 supercell at one k-point, with the atoms relaxed from where r²SCAN left them after a search in PBEsol, and corrected for its size, with r²SCAN's changes of energy in a larger supercell of 128 atoms at four k-points", "program": "Our DFT code, after the semilocal runs in VASP 6.6.1, with our own scripts for the search, the relaxations and the size correction", "known_error": "As it's run here, against 33 measured levels of 4d and 5d metals on a site (21 in Si or Ge), this method was 0.12 eV off on average, or 10% of the gap (32% at worst), and mostly too high, where guessing mid-gap is 26% off. Any that it didn't find in the gap (6) count as at its edge. That passed our mark. The tests of the method as it's run here weren't blind: the calculation, and our rules for which values count, were refined after results on those cases had been seen, though nothing was fitted to them."}, "values": {"host_band_gap_eV": 1.48, "stable_charges": [1, 0], "transition_levels": [{"charges": "+1/0", "above_valence_band_eV": 0.33, "below_conduction_band_eV": 1.15}], "capture_of_a_carrier": {"check_of_the_relaxation_energy": {"method": "r²SCAN in VASP, on its own structures, corrected for each cell's size", "in_the_first_supercell_at_one_k_point_eV": 0.1, "in_128_atoms_with_four_k_points_eV": 0.1}, "charge_before": 1, "captures": "electron", "zero_phonon_line_eV": 1.15, "relaxation_energy_eV": 0.11, "mean_phonon_energy_meV": 27, "huang_rhys_factor": 4.0, "classical_barrier_to_nonradiative_capture_eV": 2.48, "emission_peak_if_radiative_eV": 1.04, "emission_width_at_300_K_eV": 0.19}}}, "DD-RSH-CAM": {"method": {"name": "DD-RSH-CAM supercell at one k-point, with the atoms relaxed from where r²SCAN left them after a search in PBEsol, and corrected for its size, with r²SCAN's changes of energy in a larger supercell of 128 atoms at four k-points", "program": "Our DFT code, after the semilocal runs in VASP 6.6.1, with our own scripts for the search, the relaxations and the size correction", "known_error": "As it's run here, against 31 measured levels of 4d and 5d metals on a site (21 in Si or Ge), this method was 0.17 eV off on average, or 13% of the gap (32% at worst), and mostly too high, where guessing mid-gap is 25% off. Any that it didn't find in the gap (6) count as at its edge. That passed our mark. It gave no value for 2 more. The tests of the method as it's run here weren't blind: the calculation, and our rules for which values count, were refined after results on those cases had been seen, though nothing was fitted to them."}, "values": {"host_band_gap_eV": 1.71, "stable_charges": [1, 0], "transition_levels": [{"charges": "+1/0", "above_valence_band_eV": 0.34, "below_conduction_band_eV": 1.36}], "capture_of_a_carrier": {"check_of_the_relaxation_energy": {"method": "r²SCAN in VASP, on its own structures, corrected for each cell's size", "in_the_first_supercell_at_one_k_point_eV": 0.1, "in_128_atoms_with_four_k_points_eV": 0.1}, "charge_before": 1, "captures": "electron", "zero_phonon_line_eV": 1.36, "relaxation_energy_eV": 0.1, "mean_phonon_energy_meV": 27, "huang_rhys_factor": 3.8, "classical_barrier_to_nonradiative_capture_eV": 3.83, "emission_peak_if_radiative_eV": 1.26, "emission_width_at_300_K_eV": 0.18}}}}, "formation_energy_from_the_elements_in_mid_gap": {"about": "The guest comes from its element at 0 K, and any atom that it replaces returns to its own, so no compound limits their chemical potentials. The Fermi level is in the middle of HSE06's gap, and each method has its own lowest charge there. The elements have r²SCAN's structures and magnetic orders in each method, but for weak moments and moves worth under 0.05 eV, and any change that r²SCAN found in a larger supercell is added in each. Unless it's noted otherwise, the r²SCAN and rev-vdW-DF2 values are VASP's, shifted by our DFT code's difference from it on single points in r²SCAN. The HSE06 value comes from the same code and supercells as its levels, with no dispersion forces. The rev-vdW-DF2 value comes from single points in VASP on r²SCAN's structures and spins, at each charge within 0.5 eV of the lowest in r²SCAN. HSE06's and rev-vdW-DF2's formation energies haven't been checked against measurements. HSE06's value rests on elemental Nb, and a hybrid is poorly suited to a metal with partly filled d bands.", "r²SCAN": {"program": "VASP, shifted towards our DFT code", "charge": 0, "energy_eV": 1.68}, "HSE06": {"program": "our DFT code", "charge": 0, "energy_eV": 1.74, "by_charge_with_fermi_level_at_valence_band_top_eV": {"+1": 1.41, "0": 1.74}}, "rev-vdW-DF2": {"program": "VASP, shifted towards our DFT code", "charge": 0, "energy_eV": 2.1}, "agreement": {"on_the_sign": "they agree", "spread_eV": 0.42, "spread_as_percent_of_the_mean_size": 23}}, "explaining_quantities": {"about": "These are for the first supercell, and the charges that came out stable, except those whose energy is only an estimate. Each functional relaxes from the last one's structure, and stops once it's predicted to gain under 8 meV more (16 in r²SCAN, after its first step), so distances may be a few hundredths of an Å off its own minimum, or still the last one's. One k-point can split bonds that should be equal, by as much as 6% for a soft centre in a narrow gap, and so a splitting of that size doesn't show a real distortion. A guest's move off its site may be false too. Orbitals are Kohn–Sham ones at the supercell's one k-point, which misses the band edges, and count from that functional's own valence-band top with no correction for the cell's charge, so they aren't transition levels. The nearest atoms needn't all be bonded.", "host_band_edges_on_r²SCAN's_structure_with_the_mean_potentials_aligned": {"r²SCAN": {"valence_band_top_eV": 0.0, "conduction_band_bottom_eV": 1.06}, "HSE06": {"valence_band_top_eV": -0.17, "conduction_band_bottom_eV": 1.31}}, "host_static_permittivity_in_r²SCAN_principal_values": [13.1, 13.1, 13.1], "r²SCAN": {"moments_and_shares": "within VASP's atomic spheres", "nearest_atoms_of_the_replaced_atom_Å": {"As": [2.45, 2.46, 2.46, 2.46]}, "by_charge": {"+2": {"nearest_atoms_Å": {"As": [2.48, 2.51, 2.51, 2.51]}, "guest_off_its_site_Å": 0.11, "largest_move_of_a_host_atom_Å": 0.1, "the_cell's_moment_μB": 0, "highest_filled_orbital": {"percent_on_the_guest": 5}, "lowest_empty_orbital": {"eV": 0.42, "percent_on_the_guest": 65}}, "+1": {"nearest_atoms_Å": {"As": [2.53, 2.53, 2.53, 2.53]}, "guest_off_its_site_Å": 0.08, "largest_move_of_a_host_atom_Å": 0.1, "the_cell's_moment_μB": 1, "moment_on_the_guest_μB": 0.73, "highest_filled_orbital": {"percent_on_the_guest": 60}, "lowest_empty_orbital": {"eV": 0.43, "percent_on_the_guest": 67}}, "0": {"nearest_atoms_Å": {"As": [2.54, 2.54, 2.54, 2.56]}, "largest_move_of_a_host_atom_Å": 0.1, "the_cell's_moment_μB": 2, "moment_on_the_guest_μB": 1.31, "highest_filled_orbital": {"eV": 0.24, "percent_on_the_guest": 66}, "lowest_empty_orbital": {"eV": 1.45, "percent_on_the_guest": 28}}}}, "HSE06": {"moments_and_shares": "Hirshfeld's and Voronoi's, in our DFT code", "nearest_atoms_of_the_replaced_atom_Å": {"As": [2.45, 2.46, 2.46, 2.46]}, "by_charge": {"+1": {"nearest_atoms_Å": {"As": [2.5, 2.5, 2.5, 2.5]}, "guest_off_its_site_Å": 0.08, "largest_move_of_a_host_atom_Å": 0.08, "the_cell's_moment_μB": 1, "moment_on_the_guest_μB": 0.82, "highest_filled_orbital": {"eV": -0.16, "percent_on_the_guest": 36}, "lowest_empty_orbital": {"eV": 0.91, "percent_on_the_guest": 54}}, "0": {"nearest_atoms_Å": {"As": [2.52, 2.52, 2.52, 2.54]}, "guest_off_its_site_Å": 0.04, "largest_move_of_a_host_atom_Å": 0.08, "the_cell's_moment_μB": 2, "moment_on_the_guest_μB": 1.53, "highest_filled_orbital": {"eV": 0.07, "percent_on_the_guest": 49}, "lowest_empty_orbital": {"eV": 1.84, "percent_on_the_guest": 24}}}}, "DD-RSH-CAM": {"moments_and_shares": "Hirshfeld's and Voronoi's, in our DFT code", "nearest_atoms_of_the_replaced_atom_Å": {"As": [2.46, 2.46, 2.46, 2.46]}, "by_charge": {"+1": {"nearest_atoms_Å": {"As": [2.5, 2.5, 2.51, 2.51]}, "guest_off_its_site_Å": 0.09, "largest_move_of_a_host_atom_Å": 0.09, "the_cell's_moment_μB": 1, "moment_on_the_guest_μB": 0.85, "highest_filled_orbital": {"eV": -0.19, "percent_on_the_guest": 31}, "lowest_empty_orbital": {"eV": 0.98, "percent_on_the_guest": 53}}, "0": {"nearest_atoms_Å": {"As": [2.51, 2.51, 2.51, 2.53]}, "guest_off_its_site_Å": 0.04, "largest_move_of_a_host_atom_Å": 0.07, "the_cell's_moment_μB": 2, "moment_on_the_guest_μB": 1.53, "highest_filled_orbital": {"eV": 0.01, "percent_on_the_guest": 45}, "lowest_empty_orbital": {"eV": 1.93, "percent_on_the_guest": 26}}}}}, "structure": {"host": {"relaxed_in": "r²SCAN", "relaxed_by": "our DFT code", "cell": {"a": 11.34}, "sites": [["Ga", "4a", 0, 0, 0], ["Ga", "24g", 0.0002, 0.25, 0.25], ["Al", "4b", 0.5, 0.5, 0.5], ["As", "16e", 0.3751, 0.3751, 0.3751], ["As", "16e", 0.875, 0.875, 0.875]], "starting_structure": "an ordered model of a disordered alloy, made by putting other elements into a structure from the Materials Project or the Crystallography Open Database and relaxing it with the learned potential PET-OMat"}, "defect_in_r²SCAN": {"supercell_vectors_Å": [[0.0, 11.34, 0.0], [-11.34, 0.0, 0.0], [0.0, 0.0, 11.34]], "the_16_nearest_atoms_from_the_guest_by_charge_Å": {"+2": [["As", 1.43, 1.43, -1.43], ["As", 1.57, -1.38, 1.38], ["As", -1.38, -1.38, -1.57], ["As", -1.38, 1.57, 1.38], ["Ga", -2.8, 0.05, 2.8], ["Ga", 0.05, -2.8, 2.8], ["Ga", -2.8, -2.8, -0.05], ["Ga", 2.95, -2.82, -0.12], ["Ga", 0.12, -2.82, -2.95], ["Ga", -2.82, 0.12, -2.95], ["Ga", 0.13, 2.95, 2.82], ["Ga", 2.95, 0.13, 2.82], ["Ga", -2.82, 2.95, -0.12], ["Ga", 0.02, 2.93, -2.93], ["Ga", 2.93, 0.02, -2.93], ["Ga", 2.93, 2.93, -0.02]], "+1": [["As", -1.4, 1.56, 1.41], ["As", 1.51, -1.43, 1.43], ["As", -1.41, -1.42, -1.54], ["As", 1.43, 1.49, -1.47], ["Ga", -2.81, 0.04, 2.81], ["Ga", -2.82, -2.82, -0.03], ["Ga", 0.03, -2.83, 2.84], ["Ga", 2.91, 0.08, 2.81], ["Ga", 2.91, -2.81, -0.08], ["Ga", -2.82, 0.09, -2.92], ["Ga", 0.08, -2.82, -2.92], ["Ga", -2.82, 2.92, -0.09], ["Ga", 0.09, 2.93, 2.83], ["Ga", 2.89, 0.04, -2.89], ["Ga", 2.9, 2.9, -0.03], ["Ga", 0.02, 2.92, -2.91]], "0": [["As", -1.45, 1.5, 1.45], ["As", 1.5, -1.45, 1.45], ["As", -1.45, -1.45, -1.5], ["As", 1.48, 1.48, -1.48], ["Ga", -2.84, 0.02, 2.84], ["Ga", 0.02, -2.84, 2.84], ["Ga", -2.84, -2.84, -0.02], ["Ga", 0.04, -2.83, -2.88], ["Ga", -2.83, 0.04, -2.88], ["Ga", -2.83, 2.88, -0.04], ["Ga", 2.88, -2.83, -0.04], ["Ga", 0.04, 2.88, 2.83], ["Ga", 2.88, 0.04, 2.83], ["Ga", 2.88, 0.03, -2.88], ["Ga", 0.03, 2.88, -2.88], ["Ga", 2.88, 2.88, -0.02]]}}}, "notes": {"on all the methods": ["Charges from +2 to −2 were calculated, in a supercell of 64 atoms whose images lie 11.3 Å apart. There, at one mean-value k-point, away from Γ, VASP relaxed 69 defect structures with PBEsol, and then, with r²SCAN, the best at each charge that the defect held. A relaxation stops, often at its first step in the second functional, once it is predicted to gain under 4 meV more in the first or 8 meV in the second (16 after its first step), and that gain is counted. One that runs out of steps may have up to 50 meV left. The size correction (after Kumagai and Oba) uses a static permittivity of 13.1. Of the structures in PBEsol, 16 began from random distortions on the reported site, at charges of +2, +1, 0 and −1. Where PBEsol left other forms near the best there, the lowest few were relaxed in r²SCAN too. That stage found no clearly lower state that is counted. Each of two sites of Ga had its own search through the charges. The numbers here are for the site Ga1, on which the defect costs least in r²SCAN, to within 0.05 eV, at a charge of 0.", "The levels on the other site are only for information, and are from r²SCAN's energies in the first supercell, counted from HSE06's valence-band top. On Ga2 it costs 0.01 eV less in mid-gap, and has (+2/+1) at 0.04 eV; (+1/0) at 0.38 eV.", "Only the nearest neighbours are listed, so longer bonds may be left out.", "An element's sites are numbered in the order in which the structure lists them.", "Every value leaves out spin–orbit coupling, which in r²SCAN narrows the host's gap by 0.10 eV (10%).", "The host was relaxed with its symmetry kept. On a coarser k-mesh that both codes took, VASP's gap with the supercell's PAW files differs from our DFT code's in HSE06 by −0.015 eV (−1.0%), and in DD-RSH-CAM by −0.066 eV (−3.8%). The conduction-band bottom is set by our DFT code's gap, so depths below it from VASP's cells would change by as much against VASP's own.", "DD-RSH-CAM's share of exact exchange comes from the electronic permittivity in r²SCAN, and wasn't made self-consistent. Fitted to the screening in the random-phase approximation on r²SCAN's bands, its inverse range is 1.20 Å⁻¹.", "The search can still miss a lower structure. In 91 settled defects of a random sample, twelve further random starting structures at each charge that they held lowered the least energy at some Fermi level by over 0.1 eV in 11, in r²SCAN's first supercell. The median of those falls was 0.4 eV (17% of the gap), and the largest 1.9 eV. Counting unstable charges too, 27 of 424 states fell by over 0.1 eV. This record's values include no such further random structures.", "To scale any error here, 0.1 eV is 6.7% of this crystal's gap in HSE06. The tests and other runs of ours that the methods' notes cite mostly used earlier builds of the programs."], "on r²SCAN": ["Aligned by the mean electrostatic potential, HSE06's valence-band top lies 0.17 eV below r²SCAN's, and its conduction-band bottom 0.25 eV above r²SCAN's, whose gap is 1.06 eV with the supercell's settings. Unless it is said below, a deep level stays put while those edges move, so its depth changes by that edge's shift.", "With r²SCAN, VASP also relaxed the states that are stable or nearly so in a larger supercell, of 128 atoms whose images lie 16.0 Å apart, and corrected them likewise. That changed their energies by +0.10 eV at +2, +0.03 eV at +1 and +0.02 eV at 0. In that cell they and the perfect crystal were last relaxed with four k-points in place of one, which by itself changed their energies by up to 0.03 eV. The results include those changes, while the structures and the relaxation that follows a capture are the first cell's. Any other charge takes the change of the nearest one that was repeated. Counting from the valence-band top, the first cell alone gave (+2/+1) at 0.08 eV; (+1/0) at 0.37 eV.", "No negative state was found to be stable in the gap (though the crossing (0/−1) lies only 0.39 eV inside the conduction band).", "At a charge of +2, it has 4 As at 2.48 to 2.51 Å, where Ga had 4 As at 2.46 Å. At a charge of +1, with one unpaired electron and 80% of the atoms' spin on one Nb, it has 4 As at 2.53 Å, where Ga had 4 As at 2.46 Å. At a charge of 0, with two unpaired electrons and 80% of the atoms' spin on one Nb, it has 4 As at 2.55 Å, where Ga had 4 As at 2.46 Å.", "These energies put the crystal 2 meV per atom above its competing phases of other formulas, which is within the functional's error, so it is taken as level with them, which narrows the chemical potentials' range or fixes them.", "At a charge of +1 the defect can capture an electron from the conduction-band bottom, which frees 1.13 eV. The atoms then move, by 1.3 amu^½ Å in mass-weighted distance, and give 0.10 eV to phonons, so the emission peaks at 1.03 eV. Of that relaxation, 0.02 eV is the correction for the cell's size, mostly for the ions' polarisation beyond it. The motion and its forces are only those within the cell. By the forces that set off that motion, the phonons' mean energy is 24 meV, and so the Huang–Rhys factor is 4.2. That makes the band 0.12 eV wide at half its height in the cold, and 0.18 eV at 300 K. The two states' parabolas cross 2.6 eV up, which is the classical barrier to capture without light. Any error in HSE06's gap passes into these energies. Stiff modes rule the phonons' mean energy, so the Huang–Rhys factor is a lower bound. This isn't the light of a transition within Nb's own d or f shells, which wasn't calculated. In our tests of an earlier version of this method in GaN, emission peaks were 0.15 to 0.9 eV too low, or 4 to 26% of its gap.", "Where Nb has a partly filled d or f shell, its levels are less sure, since r²SCAN misplaces such a shell. That near the valence-band top, and at so high a charge, (+2/+1) may not lie in the gap at all, given the error of the correction for the cell's size.", "At a charge of −1, where it isn't stable, the last carriers may be the band's own, which only so small a cell holds near the defect. The level (+2/+1) lies inside r²SCAN's own valence band, and would leave the gap if it moved with that edge to HSE06's.", "The chemical potentials rest on energies at 0 K in r²SCAN, by our DFT code, of the elements, the host and any competing phases, each relaxed within its symmetry and searched for lower magnetic states in small cells. Those phases were picked from lists of known and predicted crystals by earlier calculations and learned potentials' estimates, so one may have been missed. Unmeasured cells that seem to be only the host with a little of the guest weren't counted.", "The formation energy depends only on the difference between the two chemical potentials, and other pairs may give the same."], "on HSE06": ["Our DFT code then relaxed the perfect cell and five of the defect's structures in HSE06, on the same lattice. The perfect cell's atoms hardly moved. The valence-band top and the gap of 1.48 eV are HSE06's by our DFT code for the crystal's own cell, whose atoms were relaxed likewise, but on a k-mesh and with its symmetry kept. That hardly changed the gap.", "At each structure's end our DFT code searched for a lower electronic state, with the net spin free. The atoms were held in that search, so it can miss a state that is lower only once they have moved. At a charge of −2 it found a state 0.10 eV lower, with a net moment of 2.0 μB, which isn't counted, since a carrier is in a band or a wide orbital there, which gains too much by exchange with itself in so small a cell.", "With r²SCAN, VASP also relaxed the states that are stable or nearly so in a larger supercell, of 128 atoms whose images lie 16.0 Å apart, and corrected them likewise. That changed their energies by +0.10 eV at +2, +0.03 eV at +1 and +0.02 eV at 0. In that cell they and the perfect crystal were last relaxed with four k-points in place of one, which by itself changed their energies by up to 0.03 eV. HSE06 wasn't run in that cell, and its energies at those charges are given the same changes. Any other charge takes the change of the nearest one that was repeated.", "As the Fermi level rises through the gap, the defect's charge goes from +1 to 0. (+1/0) lies 0.33 eV above the valence-band top and 1.15 eV below the conduction-band bottom. No negative state was found to be stable in the gap (though the crossing (0/−1) lies only 0.20 eV inside the conduction band).", "Counting from the valence-band top, the study from r²SCAN's energies, in the same gap, has (+2/+1) at 0.01 eV; (+1/0) at 0.36 eV.", "At a charge of +1, with one unpaired electron and 80% of the atoms' spin on one Nb, it has 4 As at 2.50 Å, where Ga had 4 As at 2.46 Å. At a charge of 0, with two unpaired electrons and 76% of the atoms' spin on one Nb, it has 4 As at 2.53 Å, where Ga had 4 As at 2.46 Å.", "The defect's own relaxation in HSE06 gained 0.01 eV at +2, 0.01 eV at +1, 0.00 eV at 0, 0.01 eV at −1 and 0.01 eV at −2.", "At a charge of +1 the defect can capture an electron from the conduction-band bottom, which frees 1.15 eV. The atoms then move, by 1.4 amu^½ Å in mass-weighted distance, and give 0.11 eV to phonons, so the emission peaks at 1.04 eV. Of that relaxation, 0.02 eV is the correction for the cell's size, mostly for the ions' polarisation beyond it. The motion and its forces are only those within the cell. By the forces that set off that motion, the phonons' mean energy is 27 meV, and so the Huang–Rhys factor is 4.0. That makes the band 0.13 eV wide at half its height in the cold, and 0.19 eV at 300 K. The two states' parabolas cross 2.5 eV up, which is the classical barrier to capture without light. Any error in HSE06's gap passes into these energies. Stiff modes rule the phonons' mean energy, so the Huang–Rhys factor is a lower bound. This isn't the light of a transition within Nb's own d or f shells, which wasn't calculated. This hybrid's light, as it's calculated here, wasn't checked against measurement.", "Where Nb has a partly filled d or f shell, its levels are less sure, since its starting structures and spins come from semilocal functionals, and a hybrid too can misplace such a shell."], "on DD-RSH-CAM": ["Our DFT code then relaxed the perfect cell and five of the defect's structures in DD-RSH-CAM, on the same lattice. The perfect cell's atoms moved by up to 0.01 Å, which gained 0.00 eV, and the defect's structures were given the same moves beforehand. The valence-band top and the gap of 1.71 eV are DD-RSH-CAM's by our DFT code for the crystal's own cell, whose atoms were relaxed likewise, but on a k-mesh and with its symmetry kept. That hardly changed the gap. DD-RSH-CAM's share of exact exchange falls from 100% at short range to 9% at long range, which is the inverse of the crystal's electronic permittivity, and is half way between at 0.4 Å.", "At each structure's end our DFT code searched for a lower electronic state, with the net spin free. The atoms were held in that search, so it can miss a state that is lower only once they have moved. At a charge of −2 it found a state 0.07 eV lower, with a net moment of 2.0 μB, which isn't counted, since a carrier is in a band or a wide orbital there, which gains too much by exchange with itself in so small a cell.", "With r²SCAN, VASP also relaxed the states that are stable or nearly so in a larger supercell, of 128 atoms whose images lie 16.0 Å apart, and corrected them likewise. That changed their energies by +0.10 eV at +2, +0.03 eV at +1 and +0.02 eV at 0. In that cell they and the perfect crystal were last relaxed with four k-points in place of one, which by itself changed their energies by up to 0.03 eV. DD-RSH-CAM wasn't run in that cell, and its energies at those charges are given the same changes. Any other charge takes the change of the nearest one that was repeated.", "As the Fermi level rises through the gap, the defect's charge goes from +1 to 0. (+1/0) lies 0.34 eV above the valence-band top and 1.36 eV below the conduction-band bottom. No negative state was found to be stable in the gap (though the crossing (0/−1) lies only 0.02 eV inside the conduction band).", "Counting from the valence-band top, the study from r²SCAN's energies, in HSE06's gap of 1.5 eV, has (+2/+1) at 0.01 eV; (+1/0) at 0.36 eV. That puts (+2/+1) 1.47 eV and (+1/0) 1.13 eV below HSE06's conduction-band bottom.", "At a charge of +1, with one unpaired electron and 81% of the atoms' spin on one Nb, it has 4 As at 2.51 Å, where Ga had 4 As at 2.46 Å. At a charge of 0, with two unpaired electrons and 77% of the atoms' spin on one Nb, it has 4 As at 2.52 Å, where Ga had 4 As at 2.46 Å.", "The defect's own relaxation in DD-RSH-CAM gained 0.02 eV at +2, 0.02 eV at +1, 0.01 eV at 0, 0.01 eV at −1 and 0.01 eV at −2.", "At a charge of +1 the defect can capture an electron from the conduction-band bottom, which frees 1.36 eV. The atoms then move, by 1.4 amu^½ Å in mass-weighted distance, and give 0.10 eV to phonons, so the emission peaks at 1.26 eV. Of that relaxation, 0.02 eV is the correction for the cell's size, mostly for the ions' polarisation beyond it. The motion and its forces are only those within the cell. By the forces that set off that motion, the phonons' mean energy is 27 meV, and so the Huang–Rhys factor is 3.8. That makes the band 0.13 eV wide at half its height in the cold, and 0.18 eV at 300 K. The two states' parabolas cross 3.8 eV up, which is the classical barrier to capture without light. Any error in DD-RSH-CAM's gap passes into these energies. Stiff modes rule the phonons' mean energy, so the Huang–Rhys factor is a lower bound. This isn't the light of a transition within Nb's own d or f shells, which wasn't calculated. This hybrid's light, as it's calculated here, wasn't checked against measurement.", "Where Nb has a partly filled d or f shell, its levels are less sure, since its starting structures and spins come from semilocal functionals, and a hybrid too can misplace such a shell."]}, "run_times": ["HSE06 single point, with a search for lower states, in our DFT code, 2 runs (64 atoms): 180 to 404 s each on 8 vCPUs (AMD EPYC, Intel Xeon).", "HSE06 relaxation, with a search for lower states, in our DFT code, 6 runs (64 atoms): 117 to 3,516 s each on 8 vCPUs (AMD EPYC, Intel Xeon).", "HSE06 band edges of the host in our DFT code, 2 runs (16 atoms): 17 to 40 s each on 16 vCPUs (AMD EPYC, Intel Xeon).", "HSE06 relaxation of the host's own cell in our DFT code (16 atoms): 37 s on 16 vCPUs (Intel Xeon).", "DD-RSH-CAM single point, with a search for lower states, in our DFT code, 2 runs (64 atoms): 259 to 1,001 s each on 8 vCPUs (AMD EPYC, Intel Xeon).", "DD-RSH-CAM relaxation, with a search for lower states, in our DFT code, 6 runs (64 atoms): 169 to 2,718 s each on 8 vCPUs (AMD EPYC, Intel Xeon).", "DD-RSH-CAM band edges of the host in our DFT code (16 atoms): 20 s on 16 vCPUs (AMD EPYC).", "DD-RSH-CAM relaxation of the host's own cell in our DFT code (16 atoms): 61 s on 8 vCPUs (AMD EPYC).", "DD-RSH-CAM band edges of the host in our DFT code (16 atoms): 48 s on 8 vCPUs (AMD EPYC).", "HSE06 single point of a reference in our DFT code, 2 runs (1 to 4 atoms): 20 to 23 s each on 8 vCPUs (AMD EPYC).", "r²SCAN single point, with a search for lower states, in our DFT code, 4 runs (64 atoms): 52 to 524 s each on 8 vCPUs (AMD EPYC, Intel Xeon).", "r²SCAN single point of a reference in our DFT code, 2 runs (1 to 4 atoms): 4 s each on 8 vCPUs (AMD EPYC).", "G₀W₀ of the host in our DFT code (16 atoms): 36 s on 16 vCPUs (Intel Xeon).", "G₀W₀ of a doped supercell in our DFT code (64 atoms): 115 s on 16 vCPUs (AMD EPYC)."]}